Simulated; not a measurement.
{"formula": "C6H8BaO10S2", "space_group": "P-1", "property": "relaxed structure and formation energy", "method": {"name": "r²SCAN+rVV10", "program": "dft", "known_error": "On molecular and organic crystals with hydrogen in our tests, none with a Hubbard U, it put 14 formation energies 0.1 eV per atom below their measured enthalpies, and made volumes 5% too small, on average. Its competing phases and elements may have used one too. Put on one zero, their energies agreed within 0.13 meV per atom in nine of ten, but about one magnetic run in fifty ended in another state."}, "notes": ["The hull is built from a list of measured and predicted phases of these elements, in the same method. Most of those were relaxed by a learned potential and then loosely by DFT, which in a few left the potential's cell as it was.", "The formation energy leaves out zero-point energy, which matters with so much hydrogen.", "An organic compound can lie far above the hull and still keep, since its bonds change only over high barriers.", "The groups are judged by their atoms' distances, and leave out bonds to metals.", "A label such as H1 counts that element's sites, in the structure's order.", "The formation energy is relative to bcc Ba, H₂ molecules, graphite, O₂ molecules and orthorhombic S₈.", "Our list of phases has no other structure of this formula, so none was compared.", "The gap in r²SCAN+rVV10 is typically 20 to 30% too narrow, by our tests."], "caution": "Some of these results are doubtful; see the notes after them.", "values": {"formation_energy_eV_per_atom": -1.039, "energy_above_hull_meV_per_atom": 148, "cohesive_energy_eV_per_atom": 4.81, "band_gap_eV": 3.55, "gap_is_direct": false, "least_direct_gap_eV": 3.58, "density_g_per_cm3": 2.57, "volume_Å3_per_atom": 10.55, "magnetic_order": "none", "covalent_groups_of_non_metals_per_formula_unit": {"H2O": 2, "C6H4O8S2": 1}, "dimensions_of_bonding": 3, "is_polar": false, "nearest_neighbours_Å": {"H–O": 0.97, "H–C": 1.08, "C–O": 1.34, "C–C": 1.39, "O–S": 1.45, "Ba–O": 2.7}, "neighbours": {"Ba": "9 O at 2.70 to 2.96 Å", "H1": "1 O at 0.97 Å, facing 1 O at 2.32 Å (O–H···O 114°)", "H2, H6 and H7": "1 O at 0.97 to 0.98 Å, facing 1 O at 1.78 to 1.93 Å (O–H···O 147 to 174°)", "H3": "1 O at 0.97 Å, facing 1 O at 2.17 Å (O–H···O 131°)", "H4": "1 O at 1.01 Å, facing 1 O at 1.54 Å (O–H···O 169°)", "H5 and H8": "1 C at 1.08 Å", "C1 and C5": "1 H at 1.08 Å and 2 C at 1.39 Å (C–C–C 119 to 120°)", "C2 and C4": "1 O at 1.34 to 1.35 Å and 2 C at 1.39 to 1.41 Å", "C3 and C6": "2 C at 1.39 to 1.40 Å (121° apart) and 1 S at 1.76 to 1.77 Å", "O1": "2 H at 0.97 Å (103° apart) and 1 Ba at 2.72 Å", "O2": "2 H at 0.97 and 0.98 Å (106° apart)", "O3, O6, O8 and O10": "1 S at 1.46 to 1.47 Å and 1 Ba at 2.71 to 2.81 Å", "O4": "1 S at 1.48 Å and 2 Ba at 2.70 and 2.96 Å", "O5 and O7": "1 H at 0.98 to 1.01 Å, 1 C at 1.34 to 1.35 Å and 1 Ba at 2.74 to 2.93 Å", "O9": "1 S at 1.45 Å", "S1 and S2": "3 O at 1.45 to 1.48 Å and 1 C at 1.76 to 1.77 Å"}, "lowest_mixture_of_other_formulas": [{"formula": "H2O", "space_group": "R-3", "share_of_atoms": 0.444, "formation_energy_eV_per_atom": -1.067, "structure_is_from": "the Materials Project"}, {"formula": "BaSO4", "space_group": "Pnma", "share_of_atoms": 0.222, "formation_energy_eV_per_atom": -2.515, "structure_is_from": "the Materials Project"}, {"formula": "C", "share_of_atoms": 0.185}, {"formula": "CO2", "space_group": "Pa-3", "share_of_atoms": 0.111, "formation_energy_eV_per_atom": -1.384, "structure_is_from": "the Materials Project"}, {"formula": "S", "share_of_atoms": 0.037}], "energy_above_that_mixture_meV_per_atom": 148}, "measured": ["The calculation began from the structure of COD 7111077 (doi:10.1039/b005923o).", "Measured: volume 10.71 Å³/atom (193 K, diffraction)."], "structure": {"cell": {"a": 7.097, "b": 8.781, "c": 9.233, "alpha": 84.04, "beta": 87.76, "gamma": 85.09}, "sites": [["Ba", "2i", 0.2132, 0.2927, 0.0671], ["H", "2i", 0.1195, 0.0481, 0.4461], ["H", "2i", 0.0401, 0.9116, 0.1477], ["H", "2i", 0.1693, 0.0404, 0.8344], ["H", "2i", 0.1565, 0.2735, 0.4271], ["H", "2i", 0.1738, 0.4091, 0.6322], ["H", "2i", 0.2206, 0.0898, 0.5817], ["H", "2i", 0.348, 0.6686, 0.1085], ["H", "2i", 0.3967, 0.8512, 0.5532], ["C", "2i", 0.2251, 0.5005, 0.5567], ["C", "2i", 0.2339, 0.4859, 0.4082], ["C", "2i", 0.2786, 0.634, 0.607], ["C", "2i", 0.2891, 0.608, 0.3091], ["C", "2i", 0.3477, 0.7506, 0.5124], ["C", "2i", 0.3515, 0.7371, 0.3635], ["O", "2i", 0.0836, 0.1225, 0.8675], ["O", "2i", 0.1151, 0.1219, 0.5177], ["O", "2i", 0.124, 0.8061, 0.7986], ["O", "2i", 0.1471, 0.5317, 0.8617], ["O", "2i", 0.1878, 0.3602, 0.3509], ["O", "2i", 0.2588, 0.9978, 0.2143], ["O", "2i", 0.2774, 0.5905, 0.1661], ["O", "2i", 0.4309, 0.6701, 0.8534], ["O", "2i", 0.4284, 0.0392, 0.6851], ["O", "2i", 0.5026, 0.1788, 0.8887], ["S", "2i", 0.2456, 0.6632, 0.7929], ["S", "2i", 0.4272, 0.8907, 0.2432]], "relaxed_in": "r²SCAN+rVV10", "before_relaxation": {"source": "a measured one from the Crystallography Open Database", "space_group": "P-1", "cell": {"a": 7.337, "b": 8.698, "c": 9.201, "alpha": 81.92, "beta": 89.37, "gamma": 84.31}, "sites": [["Ba", "2i", 0.2268, 0.2855, 0.0843], ["H", "2i", 0.058, 0.063, 0.5], ["H", "2i", 0.0601, 0.859, 0.12], ["H", "2i", 0.107, 0.055, 0.862], ["H", "2i", 0.1528, 0.2768, 0.4352], ["H", "2i", 0.1703, 0.4195, 0.643], ["H", "2i", 0.193, 0.081, 0.6], ["H", "2i", 0.3232, 0.6435, 0.1183], ["H", "2i", 0.3857, 0.8364, 0.5534], ["C", "2i", 0.2175, 0.4976, 0.5743], ["C", "2i", 0.2365, 0.4786, 0.4271], ["C", "2i", 0.2694, 0.6343, 0.6193], ["C", "2i", 0.3006, 0.5948, 0.3251], ["C", "2i", 0.3441, 0.7471, 0.5207], ["C", "2i", 0.357, 0.7275, 0.3736], ["O", "2i", 0.0555, 0.1414, 0.8839], ["O", "2i", 0.09, 0.1189, 0.5624], ["O", "2i", 0.1126, 0.8135, 0.7952], ["O", "2i", 0.1381, 0.5372, 0.8748], ["O", "2i", 0.1938, 0.3472, 0.3735], ["O", "2i", 0.2881, 0.9707, 0.1797], ["O", "2i", 0.2998, 0.5686, 0.1834], ["O", "2i", 0.4095, 0.6774, 0.869], ["O", "2i", 0.4385, 0.0442, 0.675], ["O", "2i", 0.4569, 0.2131, 0.8606], ["S", "2i", 0.2326, 0.6689, 0.8025], ["S", "2i", 0.4455, 0.8729, 0.2454]]}}, "notes_on_the_results": {"notes": ["DFT reaches this structure both by itself and after a learned potential has taken the relaxation's first steps. No distortion of lower symmetry was looked for, except any that an order of spins or orbitals brings, so the crystal may be unstable against one.", "The crystal's relaxation moved far from the starting structure.", "Through its 9 O, Ba shares edges with 1 Ba and 1 S, and corners with 4 S. Through its 3 O, S1 shares an edge with 1 Ba, and corners with 2 Ba. Through its 3 O, S2 shares corners with 2 Ba. That count leaves out C.", "The relaxed crystal is itself among the listed phases, and the Materials Project or the COD lists a sample in its space group.", "No moments survive from a start with parallel spins.", "The band gap is indirect, from the zone-boundary point k = (0.5, 0, 0.5) to the zone-boundary point k = (0, 0, 0.5). The least direct gap lies at the zone-boundary point k = (0.5, 0, 0.5). Here k is in the reciprocal axes of the conventional cell."]}, "run_times": {"relaxation_and_ground_state": ["The learned potential PET-MAD, first guess at the structure, which DFT may not use (54 atoms): 31 s on 4 vCPUs (Intel Xeon).", "r²SCAN+rVV10 single point, 2 runs (54 atoms, spin-polarised): 19 s (16 k-points) and 19 s (18 k-points) on 16 vCPUs (AMD EPYC).", "r²SCAN+rVV10 relaxation, 3 runs (54 atoms): from 29 s (72 k-points, 2 steps) to 44 s (16 k-points, 13 steps) on 16 vCPUs (AMD EPYC), summing to 1.8 min.", "r²SCAN+rVV10 single point with band energies, 2 runs (54 atoms, 24 k-points): 17 s (bands at 15 k-points) and 28 s (bands at 54 k-points) on 16 vCPUs (AMD EPYC).", "Together these used 53 vCPU-minutes."]}}